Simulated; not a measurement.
{"step": "Ru(Me-amd)2(CO)2* → Ru(Me-amd)2(CO)* + CO*", "covered_by": "Me-amd*, 3 in the cell, or 1.9 a nm²", "abbreviations": {"Me-amd": "N,N'-dimethylacetamidinate, C4H9N2"}, "face": "RuAl(100)", "about": "Part of a network of reactions for the thermal atomic layer deposition of RuAl on itself. The slab was cut from the crystal at rev-vdW-DF2's lattice (a = 2.993 Å), and is 8.8 Å thick, with its lowest 57% of atoms held and Al outermost. In rev-vdW-DF2 it had the lowest surface energy of 8 endings of 5 low-index faces that aren't polar, each in its smallest cell, at chemical potentials midway between those of the film's equilibria with its two neighbouring solids. In rev-vdW-DF2's tests of this slab with Cl, CO and an adatom, a finer k-mesh than the energies' moved an energy of adsorption by up to 0.02 eV (0.9%), a wider cell (where the site was the same) by 0.02 eV (0.9%), and more held layers by 0.02 eV (1.2%), where the percentages are of those energies' mean size.", "method": "Plane-wave PAW DFT in our DFT code. rev-vdW-DF2 made the structures and vibrations, from starts that learned potentials proposed, and r²SCAN+rVV10, optB88-vdW and RPBE are single points on those structures. optB88-vdW is close kin to rev-vdW-DF2, so their agreement shows little. RPBE has no dispersion, so it binds large fragments too weakly, to the slab and to each other. A star marks what is adsorbed. Energies are electronic, with no zero-point energy unless they say so. PET-MAD ran with D3 dispersion. The slab is Al72Ru54, with its lowest 72 atoms held, in a cell of 1.61 nm² by 30 Å, with a dipole correction. Its k-mesh is 2×2 shifted for structures and 3×3 for energies, which are extrapolated from a Gaussian smearing of 0.2 eV. Each energy had a search for lower electronic states. rev-vdW-DF2's also tested for a magnet, and the other methods have spin only where it found one. In a bond or a structure the slab's atoms are marked (s) and the layer's (l), and z is from the slab's highest atom under the layer alone. Atoms count as bonded within 1.22 times the sum of their covalent radii plus 0.1 Å, and hollows of different stacking aren't told apart. Wavenumbers are with the slab held still, so by the reduced mass the stretch of a bond to one of its atoms is too low, by up to about half where that atom is much the lighter. The layer is held still too, so the stretch of a heavy atom's bond to one of its light atoms can be several times too low. The layer's copies are spectators, and whatever the equation names is added to them. Every structure has that same count, which stay whole on the slab but are arranged anew, and its energy is taken against the layer alone, as its own search arranged it, which needn't be the lowest way. What is added can squeeze the spectators into the rest of a small cell, which can cost more than on a wide face at this coverage. Only a metal atom that is added, bare or in a complex, may bond to spectators, and not if one of its ligands is their like. Any other bond to one counts as another species, and so as another step. Whether such a layer would form, or last at a process's temperature, isn't tested here. Each reactant and product is at its lowest found, in a cell of its own with the whole layer. But Ru(Me-amd)2(CO)2* was sought by landing the free molecule, so a lower form may lie behind a barrier. A path may pass through such a form, and the values still count from the given one.", "the_layer_alone_in_rev-vdW-DF2": {"copies_by_their_bonds": {"N to 1 Al (×2)": 3}}, "search": "The learned potential PET-MAD began 18 scans and 40 guesses with the bonds half made, tried tops in 176 further arrangements of the spectators, and refined the lowest. DFT tried 3 of its lowest paths, and a lower one may exist. Moves between sites, of the spectators too, are taken to be faster than the step.", "known_errors": ["Against 15 barriers of small molecules on Ru, Rh, Ir and NiAl, derived from measurements (three are those of functionals that match molecular beams, one of them RPBE), the mean absolute error was 0.41 eV (46% of the mean size) in rev-vdW-DF2, 0.50 (55%) in r²SCAN+rVV10, 0.35 (39%) in optB88-vdW and 0.16 (18%) in RPBE. On average rev-vdW-DF2 put the 7 from the gas 0.56 eV (77%) too low, the 5 splittings on the surface 0.29 eV (31%) too low and the 3 recombinations 0.28 eV (22%) too high. In rev-vdW-DF2, 29 differences between them of over 0.2 eV (0.87 on average) were 58% off, and 86% had the right sign. So rev-vdW-DF2 missed our pass mark (0.2 eV and 25%, with differences under 50% off and 85% right in sign). RPBE met it. Trends between faces are barely tested. No measured case had a halogen, a precursor or a large ligand, or was on Mo or a silicide.", "In all 26 whole reactions that were checked against tabulated enthalpies (of metal halides, carbonyls and RuO₄), all four methods put the way from the gaseous precursor to the film too far uphill, by a mean 1.6 to 1.9 eV a molecule (47% to 57% of the mean size). Their spread doesn't show this error, and how it's shared among the steps is unknown.", "That check is of clean faces. Among spectators only two values were checked, water's binding among O on Ru and CO's barrier to burning among O on Rh (with 0.44 of a layer, against the measured 0.5), and the mean absolute error was 0.18 eV (20% of the mean size) in rev-vdW-DF2, 0.33 (37%) in r²SCAN+rVV10, 0.18 (21%) in optB88-vdW and 0.27 (30%) in RPBE. These are too few for a pass.", "A lower arrangement may exist. A fragment that is no step's reactant has seldom had such a start.", "Of 161 random states and tops on covered faces, a search twice as long from another seed found one lower by over 0.1 eV for 29 (18%), by 1.12 eV at most, and only a higher one for 25. It found one for 1 of the 2 that had none.", "In 14 random cases with no spin in the narrower cells, VASP's r²SCAN+rVV10 gave the saddles' heights over their two ends within 0.008 eV of this program's on average (1.0% of their mean size), and 0.04 eV at worst."], "outcome": "The top is a saddle that was converged on DFT's forces, with a negative curvature along its mode. DFT relaxations from its two sides gave the structures before and after it. Those could stop at 0.05 eV/Å, so either may be a shelf and no true minimum. It's the highest point of a path of several stages, not all of which DFT followed.", "top_above_the_reactants_eV": {"covered": {"rev-vdW-DF2": 0.83, "r²SCAN+rVV10": 0.68, "optB88-vdW": 0.91, "RPBE": 1.17, "range": "0.49 eV, 55% of their mean size (0.23 eV without RPBE)"}, "clean": {"rev-vdW-DF2": 0.93, "r²SCAN+rVV10": 0.84, "optB88-vdW": 0.99, "RPBE": 1.03}}, "top_above_the_free_molecule_eV": {"covered": {"rev-vdW-DF2": -1.1, "r²SCAN+rVV10": -1.34, "optB88-vdW": -1.46, "RPBE": 2.66, "range": "4.12 eV, 251% of their mean size (0.36 eV without RPBE)", "signs": "differ, but only by RPBE's"}, "clean": {"rev-vdW-DF2": -1.26, "r²SCAN+rVV10": -1.4, "optB88-vdW": -1.44, "RPBE": 0.96}}, "rise_of_the_top_from_the_clean_face_eV": {"rev-vdW-DF2": 0.16, "r²SCAN+rVV10": 0.06, "optB88-vdW": -0.03, "RPBE": 1.7, "range": "1.73 eV, 355% of their mean size (0.19 eV without RPBE)", "signs": "too near zero to tell"}, "rates": {"about": "By transition-state theory, at kT/h over the highest in free energy of the top and the two sides, with no tunnelling, diffusion or count of equivalent paths. Where two fragments meet, a constant is per site, and is to be multiplied by both coverages. The adsorbate's atoms vibrate harmonically on a rigid slab, with imaginary modes and those under 50 cm⁻¹ raised to that, which understates the entropy of what is loosely bound. They leave out the layer's own vibrations and the entropy of its arrangements. The products apart have no energy here, so no rise to them is counted.", "°C": [200, 300, 400], "forward": {"rev-vdW-DF2_zero_point_change_to_the_top_eV": -0.03, "rev-vdW-DF2_prefactor_over_the_top_at_300_°C_per_s": "2.1e+13", "log10_rate_constant_per_s": {"rev-vdW-DF2": [4.8, 6.3, 7.4], "r²SCAN+rVV10": [6.4, 7.6, 8.5], "optB88-vdW": [3.9, 5.6, 6.8], "RPBE": [1.2, 3.3, 4.8], "range": [5.2, 4.3, 3.7], "range_without_RPBE": [2.5, 2.0, 1.7]}}, "from_the_gas": {"about": "Of an ideal gas that is trapped at every collision, and then either leaves or takes this step, on 15 sites a nm². It assumes a free way to where the path begins, which may be a ready hole in the layer, so the real chance may be orders of magnitude lower.", "collisions_per_site_and_s_at_10_Pa": [4500.0, 4100.0, 3700.0], "log10_chance_per_collision_if_the_way_in_is_free": {"rev-vdW-DF2": [0.0, -0.1, -1.0], "r²SCAN+rVV10": [0.0, 0.0, -0.1], "optB88-vdW": [0.0, 0.0, 0.0], "RPBE": [-37.6, -32.6, -29.1], "range": [37.6, 32.6, 29.1], "range_without_RPBE": [0.0, 0.1, 1.0]}}}, "in_rev-vdW-DF2": {"apart": {"Ru(Me-amd)2(CO)2*": "N to 1 Al; O to 1 Al (×2); C to 1 Al"}, "along_the_path": {"before": {"eV_against_the_top_on_the_structures_mesh": -0.84, "parting_Ru1–C34_Å": 2.04, "bonded": "Ru to 1 Al; N to 1 Al; C to 2 Al; O to 1 Al (×2); C to 2 Al and 1 Ru"}, "top": {"eV_against_the_top_on_the_structures_mesh": 0.0, "parting_Ru1–C34_Å": 2.86, "bonded": "Ru to 1 Al; N to 1 Al; C to 1 Al; O to 1 Al (×2); C to 2 Al and 2 Ru"}, "after": {"eV_against_the_top_on_the_structures_mesh": -0.04, "parting_Ru1–C34_Å": 3.27, "bonded": "Ru to 1 Al; N to 1 Al; C to 1 Al; O to 1 Al (×2); C to 2 Al and 2 Ru"}}, "at_the_top": {"bonds_to_the_slab_Å": {"Ru1–Al(s)": [2.64], "N27–Al(s)": [2.05], "C32–Al(s)": [2.49], "O33–Al(s)": [1.99], "C34–Al(s)": [1.94, 2.03], "C34–Ru(s)": [2.08, 2.29], "O35–Al(s)": [1.8]}, "own_bonds_Å": {"Ru1–N6": 2.07, "C2–N6": 1.44, "N6–C7": 1.33, "C7–C8": 1.51, "Ru1–N12": 2.23, "C7–N12": 1.33, "N12–C13": 1.43, "Ru1–N21": 2.17, "C17–N21": 1.43, "N21–C22": 1.29, "C22–C23": 1.5, "Ru1–N27": 2.2, "C22–N27": 1.41, "N27–C28": 1.47, "Ru1–C32": 1.76, "C32–O33": 1.23, "C34–O35": 1.35}, "bader_charge_e": -2.93, "bader_charges_e": {"Ru1": 0.81, "C2": 0.38, "N6": -1.11, "C7": 1.04, "C8": 0.01, "N12": -1.14, "C13": 0.39, "C17": 0.37, "N21": -1.16, "C22": 0.96, "C23": -0.0, "N27": -1.24, "C28": 0.32, "C32": 0.46, "O33": -1.34, "C34": -0.43, "O35": -1.26}, "work_function_eV": {"the_layer_alone": 2.26, "with_it": 2.25}, "wavenumbers_cm-1": "45i 16 37 44 53 68 75 82 87 88 97 106 125 130 135 150 154 172 174 201 205 229 243 258 262 277 279 290 312 314 342 355 364 396 484 502 526 537 548 557 566 583 605 612 642 778 783 932 936 989 1002 1035 1062 1077 1089 1093 1095 1102 1105 1117 1135 1139 1154 1196 1262 1335 1341 1378 1381 1386 1392 1396 1404 1409 1417 1417 1422 1423 1428 1431 1439 1442 1447 1504 1555 1636 1651 2853 2859 2870 2887 2902 2903 2914 2927 2931 2947 2953 2974 2975 2982 2995 3005 3014 3046", "to_the_nearest_spectators_Å": ["H31–H(l) 2.05", "H18–C(l) 2.37", "H4–C(l) 2.72"], "structure_Å": "Ru1 0.00 0.00 2.68; C2 0.97 -2.99 3.54; H3 0.17 -3.72 3.80; H4 1.89 -3.29 4.08; H5 1.15 -3.11 2.46; N6 0.60 -1.63 3.81; C7 0.28 -1.13 5.00; C8 0.36 -1.92 6.29; H9 0.67 -2.95 6.10; H10 -0.62 -1.94 6.80; H11 1.08 -1.46 6.98; N12 -0.12 0.12 4.90; C13 -0.54 0.95 5.99; H14 -0.60 0.41 6.96; H15 -1.54 1.38 5.80; H16 0.15 1.81 6.14; C17 -2.94 -1.27 3.68; H18 -3.53 -1.83 2.93; H19 -3.63 -0.82 4.42; H20 -2.28 -1.98 4.18; N21 -2.13 -0.30 3.01; C22 -2.48 0.91 2.73; C23 -3.75 1.60 3.12; H24 -3.65 2.10 4.10; H25 -4.58 0.88 3.18; H26 -4.01 2.36 2.37; N27 -1.41 1.57 2.08; C28 -1.15 2.90 2.62; H29 -0.98 2.85 3.72; H30 -1.94 3.63 2.40; H31 -0.22 3.28 2.16; C32 1.53 0.72 2.20; O33 2.53 1.34 1.84; C34 -0.76 -1.69 0.50; O35 -1.34 -2.47 1.44; Al(s) 0.72 -0.49 0.18; Al(s) -1.60 1.41 0.04; Al(s) 2.62 1.44 -0.14; Ru(s) -1.60 -0.80 -1.18; Ru(s) 0.37 -2.76 -1.19; Al(s) -2.01 -3.19 -0.08; H(l) 0.56 5.04 2.87; C(l) -4.67 -3.87 2.58; C(l) 3.88 -4.52 2.71"}}, "notes": ["In RPBE the reactant lies above the free molecule at this structure, so barriers and rates from that state mean little there."], "doubts": ["The barrier to getting through the layer from the gas has no estimate here, and may be what limits this step."], "run_times": ["a search for a fragment's layers with the learned potential PET-MAD (246 atoms): 6,100 s on 16 vCPUs (AMD EPYC).", "anneals by molecular dynamics, and relaxations with a learned potential, and not DFT (171 atoms): 100 s on one shared H100.", "relaxations with a learned potential, and not DFT (171 atoms): 1 s on one shared H100.", "rev-vdW-DF2 relaxation of a slab in our DFT code, 5 runs (171 atoms): 250 to 649 s each on 16 vCPUs (AMD EPYC).", "rev-vdW-DF2 single point on a slab in our DFT code, with a search for lower electronic states, 2 runs (171 atoms): 168 to 343 s each on 16 vCPUs (AMD EPYC, Intel Xeon).", "a search for a fragment's poses with the learned potential PET-MAD (161 atoms): 1,604 s on 16 vCPUs (AMD EPYC).", "a search for a step's saddles with the learned potential PET-MAD, 2 runs (161 to 206 atoms): 4,193 to 7,828 s each on 16 vCPUs (AMD EPYC).", "a search for a fragment's poses among spectators with the learned potential PET-MAD (206 atoms): 1,252 s on 16 vCPUs (AMD EPYC).", "rev-vdW-DF2 search for a saddle and its ends in our DFT code, with the learned potential PET-MAD choosing the steps (206 atoms): 2,324 s on 16 vCPUs (AMD EPYC).", "r²SCAN+rVV10 single point on a slab in our DFT code, with a search for lower electronic states (171 atoms): 365 s on 16 vCPUs (AMD EPYC).", "optB88-vdW single point on a slab in our DFT code, with a search for lower electronic states (171 atoms): 138 s on 16 vCPUs (AMD EPYC).", "RPBE single point on a slab in our DFT code, with a search for lower electronic states (171 atoms): 98 s on 16 vCPUs (AMD EPYC).", "rev-vdW-DF2 single point on a slab in our DFT code, with a search for lower electronic states (206 atoms): 242 s on 32 vCPUs (AMD EPYC).", "r²SCAN+rVV10 single point on a slab in our DFT code, with a search for lower electronic states (206 atoms): 183 s on 32 vCPUs (AMD EPYC).", "optB88-vdW single point on a slab in our DFT code, with a search for lower electronic states (206 atoms): 66 s on 32 vCPUs (AMD EPYC).", "RPBE single point on a slab in our DFT code, with a search for lower electronic states (206 atoms): 63 s on 32 vCPUs (AMD EPYC).", "rev-vdW-DF2 force constants of an adsorbate by finite differences in our DFT code, 6 runs (206 atoms): 1,173 to 4,343 s each on 16 vCPUs (AMD EPYC, Intel Xeon)."]}